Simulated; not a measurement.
{"what": "the W 4f XPS line, atom by atom", "series": ["the W 4f line in this stack, by the atom's bonds and depth, with typical atoms of the commonest and the most unlike bondings"], "stack": "h-BN on monolayer WSe₂", "model": "The clean cell has 216 atoms and is 13.2 × 11.4 Å in the plane. It repeats 6 Å of monolayer WSe₂ and 10 Å of h-BN, with no vacuum. The periodic stack alternates unstrained monolayer WSe₂ with three layers of h-BN, which are turned to fit its cell and compressed by about 0.4%. No bond crosses the van der Waals gaps. Its atoms and its period were relaxed in r²SCAN+rVV10, from one relative shift of the layers.", "method": "XPS binding energies by ΔSCF in VASP 6.6.1, with plane waves to 420 eV and PAW potentials, in the screened hybrid HSE06, the meta-GGA r²SCAN and the GGA PBEsol, each self-consistent. A binding energy is the total energy with one core electron taken from one atom, less the ground state's, with the atoms held. The valence electrons relax about the hole. The hole is spherical and has no spin, and the other core electrons are frozen, so there are no multiplets, spin–orbit splittings, satellites or widths. The structures were relaxed beforehand in our DFT code's HSE06 with D3(BJ). The runs have the one k-point (¼, ¼, ¼). The electron leaves the cell, and the hole's periodic images are removed by this study's own solution of Komsa and Pasquarello's model, with the layers' calculated optical permittivities. That leaves a lone hole at its nearest interface, with the thick layer on each side going on for ever, and with any layer of under 8.5 Å between them as it is. No layer has free carriers. That model has 0.5 Å of vacuum on each side of the monolayer, which best fitted the calculated potential about holes in such stacks. The PAW files are B_GW, N, Se_GW and W_sv_GW. VASP's warning from BRMIX comes once, as a charged cell's run starts from neutral atoms' densities, and is harmless there. Where mixing didn't settle, a run went on by direct minimisation, and any error from FEXCP is that first try's.", "known_errors": "Against measurements, this study's HSE06 values (r²SCAN's at metals) were off on average by 0.32 eV (28.4%) in 55 shifts of atoms at interfaces or defects (with the right sign in 50 of the 51 of 0.3 eV or more), 0.33 eV (12.1%) in 16 shifts between layers (with the right sign in 16 of the 16 of 0.3 eV or more) and 0.42 eV (42% of a typical shift of 1 eV) in 38 lines counted from another element's or from a metal's Fermi level. Our marks are 25% with nine right signs in ten for each of the first two groups, and 0.5 eV for the third. By those, the first misses. Without GeO₂'s values, whose miss led us to change Ge's PAW file, the first group was 0.29 eV (26.6%) off, and the first misses. 49 more measured values have no calculated one. A measured peak's assignment to a bonding is itself often inferred, and some were measured on another shell, as Ga's and Ge's 3d. Of the shifts in the first two groups, W's 3 were 0.08 eV (22%) off, too small. As a test of the frozen core, HSE06's shifts between gas molecules were set against all-electron ΔSCF in PySCF: W 4f was, in one shift, 0.20 eV (5%) too large. In r²SCAN, a cell of twice the area moved six shifts in three clean stacks by up to 0.04 eV (4% of a shift of 1 eV), and a 4 × 4 mesh of k-points by up to 0.01. A shift between two layers includes this model's interface dipole. Its error can only be judged from the band offsets, which have the functional's own error too.", "conventions": "A shift is positive where the binding energy is higher, and counts from a layer's mean line in the clean stack: W 4f from that of the monolayer WSe₂. A mean line is that of the layer's regular inner atoms, with their mean initial state and the mean screening of up to three of them. A shift's initial-state part is that of the core's Kohn–Sham level in the ground state, and its final-state part is the rest, which comes from how the hole is screened. Each binding energy is calculated as a difference from the same line in a gas, and put on an absolute scale by the measured W 4f₇/₂ at 37.92 eV in W(CO)₆ (as given in Chen, Lawrence Berkeley Laboratory preprint LBL-11443, 1980). A shift uses no measured value. The valence edge of monolayer WSe₂ is the lone sheet's, at the layer's middle in the clean stack, in each functional's own bands, and a crystal's includes spin–orbit coupling. Its distance from this cell's last filled level is our DFT code's, with r²SCAN's for PBEsol. A measurement from the Fermi level is higher by that level's height over the edge. An IAO charge is an atom's charge in our DFT code's intrinsic atomic orbitals, in HSE06, without the hole. Atoms keep their numbers in the clean stack. A depth counts from the plane that divides two layers, which an interface's own atoms can lie on either side of. Interface 1 is monolayer WSe₂ under h-BN. Interface 2 is monolayer WSe₂ over h-BN.", "mean_lines": [{"line": "W 4f", "layer": "monolayer WSe₂", "inner_atoms": 16, "of_which_a_hole_counts_in_the_mean": 1, "shift_eV": "the zero", "W 4f₇/₂ binding energy from the valence edge of monolayer WSe₂, eV": {"HSE06": 31.71, "r²SCAN": 31.57, "PBEsol": 31.6}, "standard_deviation_of_their_initial_state_shifts_in_PBEsol_eV": 0.01, "slope_of_the_layer's_initial_state_shifts_along_z_in_PBEsol_eV_per_nm": 0.0, "part of the line that is screening by the other layers, in the continuum model, eV": 0.12}], "atoms_with_a_hole": [{"atom": "W6", "place": "3.2 Å into the monolayer WSe₂ from interface 2", "bonds_angstrom": {"Se27": 2.519, "Se28": 2.519, "Se7": 2.52, "Se8": 2.52, "Se2": 2.52, "Se3": 2.52}, "iao_charge": 0.32, "W 4f shift, eV": {"HSE06": 0.0, "r²SCAN": 0.0, "PBEsol": 0.0}, "parts_of_PBEsol's_shift_eV": {"initial_state": 0.0, "final_state": 0.0}}], "PBEsol's initial-state shifts of all the W atoms, with no hole": [{"layer": "monolayer WSe₂", "bonded_to": "six Se", "atoms": 16, "mean_eV": 0.0, "range_eV": [-0.01, 0.0]}], "median minutes for one hole on 32 CPUs, with each functional starting from the last one's orbitals": {"PBEsol": 3.3, "r²SCAN": 4.8, "HSE06": 20.7}, "run_times": ["single points of the ground state in VASP, in PBEsol, then r²SCAN, then HSE06 (216 atoms): 1,305 s on 32 vCPUs (AMD EPYC).", "single points with a core hole in VASP, in PBEsol, then r²SCAN, then HSE06 (216 atoms): 1,735 s on 32 vCPUs (Intel Xeon)."]}